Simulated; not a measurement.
{"formula": "LiMgAl3H12", "space_group": "P2_1/c", "property": "elastic stiffness", "method": {"name": "r²SCAN, from the stresses under strains of about 1% with the atoms relaxed, at 0 K", "program": "dft", "known_error": "In our tests of r²SCAN on semiconductors and insulators without moments, the bulk modulus was typically 6% from the measured one (167 crystals), and the shear modulus 4%, mostly too high (57)."}, "notes": ["The constants are the independent ones, in Voigt's notation, with x along a and y in the plane of a and b.", "The first three moduli are a polycrystal's, as Hill's means of Reuss's and Voigt's bounds, and they give the sound speeds and the Debye temperature. The hydrostatic bulk modulus is a single crystal's, in the limit of zero pressure. The minimum conductivity is Cahill's estimate of what vibrations alone would carry in the same solid fully disordered, at high temperature, and isn't the crystal's.", "An elastically stable crystal can still have unstable vibrations.", "The remaining notes are on the crystal's structure and ground state.", "The gap in r²SCAN is typically 20 to 30% too narrow, by our tests."], "structure": {"cell": {"a": 8.278, "b": 8.741, "c": 14.019, "beta": 124.71}, "sites": [["Li", "4e", 0.1305, 0.0281, 0.3806], ["Mg", "4e", 0.3707, 0.0308, 0.1168], ["Al", "4e", 0.0411, 0.7485, 0.0034], ["Al", "4e", 0.2354, 0.1313, 0.8452], ["Al", "4e", 0.4765, 0.6226, 0.8608], ["H", "4e", -0.0014, 0.6253, 0.9072], ["H", "4e", 0.0507, 0.6867, 0.1146], ["H", "4e", 0.0422, 0.0271, 0.7841], ["H", "4e", 0.1261, 0.1204, 0.0623], ["H", "4e", 0.2098, 0.1883, 0.323], ["H", "4e", 0.2452, 0.661, 0.5463], ["H", "4e", 0.2986, 0.073, 0.5461], ["H", "4e", 0.3409, 0.624, 0.9088], ["H", "4e", 0.3609, 0.1039, 0.9856], ["H", "4e", 0.3786, 0.5066, 0.7513], ["H", "4e", 0.3839, 0.0709, 0.8123], ["H", "4e", 0.4786, 0.7123, 0.3078]], "relaxed_in": "r²SCAN", "starting_structure": "a calculated one from the Materials Project"}, "values": {"bulk_modulus_GPa": 11.6, "shear_modulus_GPa": 10.1, "young_modulus_GPa": 23.6, "poisson_ratio": 0.16, "elastically_stable": true, "elastic_constants_GPa": {"C11": 24.1, "C12": 9.2, "C13": 1.9, "C22": 33.1, "C23": 7.6, "C33": 18.4, "C44": 9.6, "C55": 11.0, "C66": 12.5, "C15": 1.4, "C25": 0.6, "C35": 2.2, "C46": -0.6}, "density_g_per_cm3": 0.99, "hydrostatic_bulk_modulus_GPa": 10.7, "bulk_modulus_bounds_GPa": [10.7, 12.6], "shear_modulus_bounds_GPa": [9.9, 10.4], "universal_anisotropy_index": 0.44, "bulk_over_shear_modulus": 1.15, "young_moduli_along_x_y_z_GPa": [21.4, 26.9, 16.3], "linear_compressibilities_along_x_y_z_per_TPa": [34.8, 9.66, 48.5], "longitudinal_sound_speed_km_per_s": 5.04, "transverse_sound_speed_km_per_s": 3.2, "mean_sound_speed_km_per_s": 3.52, "debye_temperature_K": 454, "minimum_lattice_thermal_conductivity_W_per_m_K": 1.2}, "ground_state": {"method": "r²SCAN", "program": "dft", "energy_above_hull_meV_per_atom": 39, "magnetic_order": "none"}, "run_times": {"this_property": ["r²SCAN relaxation in a fixed cell for the elastic constants, 9 runs (68 atoms, 24 k-points): from 18 s (4 steps) to 37 s (5 steps) on 16 vCPUs (AMD EPYC), summing to 4.2 min."]}}